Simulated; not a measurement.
{"formula": "CeIrSi3", "space_group": "I4mm", "property": "orbital make-up of the electronic states", "method": {"name": "r²SCAN, with Löwdin's projections of the states", "program": "our DFT code", "known_error": "In our tests on 61 crystals, our DFT code and VASP agreed within 0.05 eV on a centre and 1 point on a share nine times in ten, but another choice of orbitals often changes a share by 10 to 60% of itself, and typically moves a centre by 0.1 eV, or by 0.3 for an early metal's d and 0.7 for a metal's p."}, "notes": ["Our DFT code projects the states on free atoms' orbitals, made orthogonal by Löwdin's method, and our own script averages over energy, so counts and shares are approximate.", "A shell's centre is the mean energy of the middle 80% of its filled states, over all its element's atoms, and its marks are the means around their 10% and 90% points. Its count includes its share of the bonds, so a formally empty shell has one too.", "Energies are from the Fermi level, and states are counted down to −12 eV, or −17 for Ce 5d and Si 3p. A shell may have gaps between its marks, so its centre is a mean and needn't be a level. Weight in a distant band can pull a mark far out, and the centre too.", "Densities of states are of both spins, and are converged to about 5%, except beside narrow peaks and in dips. Those at the Fermi level are averaged over about 0.1 eV, so beside a steep edge they take in its tail.", "The rest of the states lies in shells that aren't named, such as most elements' outer s, or in no orbital, as between the atoms. Most metals' empty p shells aren't projected on, so their neighbours' counts and shares take in part of that weight.", "The d shell of Ce is wide enough to take in part of the neighbours' states, so its weight in the filled states and at the Fermi level can be too high.", "These states are calculated without spin–orbit coupling, which would split Ce 4f and Ir 5d.", "The remaining notes are on the crystal's structure and ground state.", "r²SCAN leaves the 4f electron of trivalent Ce at the Fermi level, which can make an insulator a metal. A partly filled 4f shell has several states in r²SCAN, and a calculation can end in one that is up to 0.1 eV per atom above the lowest.", "r²SCAN can give a metal moments that are too large, or that the real one lacks, and can choose the wrong order."], "values": {"filled_shells": {"Ce 5d": {"electrons_per_atom": 2.3, "centre_eV": -3.54, "lower_mark_eV": -8.9, "upper_mark_eV": -1.0}, "Ce 4f": {"electrons_per_atom": 1.2, "centre_eV": -0.56, "lower_mark_eV": -2.5, "upper_mark_eV": -0.1}, "Ir 5d": {"electrons_per_atom": 8.1, "centre_eV": -3.93, "lower_mark_eV": -6.2, "upper_mark_eV": -1.9}, "Si 3p": {"electrons_per_atom": 2.6, "centre_eV": -4.14, "lower_mark_eV": -8.6, "upper_mark_eV": -1.2}}, "states_at_the_fermi_level_per_eV_per_atom": 0.33, "mean_states_per_eV_per_atom_in_ranges_from_the_fermi_level": {"−1.5 to 0 eV": 0.44, "−0.3 to 0 eV": 0.5, "0 to 0.3 eV": 0.39, "0 to 1.5 eV": 1.63}, "shares_at_the_fermi_level_percent": {"Ce 4f": 44, "Si 3p": 23, "Ce 5d": 12, "Ir 5d": 11, "the rest": 10}, "states_at_the_fermi_level_per_eV_per_atom_of_its_element": {"Ce 5d": 0.19, "Ce 4f": 0.71, "Ir 5d": 0.18, "Si 3p": 0.13}}, "structure": {"cell": {"a": 4.238, "c": 9.822}, "sites": [["Ce", "2a", 0, 0, 0], ["Ir", "2a", 0, 0, 0.3423], ["Si", "2a", 0, 0, 0.5828], ["Si", "4b", 0, 0.5, 0.2335]], "relaxed_in": "r²SCAN", "starting_structure": "a calculated one from the Materials Project"}, "ground_state": {"method": "r²SCAN", "program": "our DFT code", "energy_above_hull_meV_per_atom": 0, "magnetic_order": "antiferromagnetic"}, "notes_on_the_results": {"notes": ["Within 1.5 eV of the Fermi level the density of states, per eV and atom and averaged over about 0.1 eV, is highest (4.53) at +1.30 eV. It stays above half of that from +1.12 to +1.48 eV. Within 1.5 eV of the Fermi level it is lowest (0.32) at +0.05 eV."]}, "run_times": {"this_property": ["Our DFT code, r²SCAN single point with density of states (10 atoms, 9×9×9 k-mesh, 17×17×17 k-mesh for the density of states, spin-polarised): 5.2 min on 16 vCPUs (AMD EPYC)."]}}